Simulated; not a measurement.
{"formula": "Sr2CuAu6Sn", "space_group": "C2/m", "property": "plasma frequency and Fermi velocity", "method": {"name": "r²SCAN", "program": "The DFT code and BoltzTraP2 26.3.1", "known_error": "In our tests on 28 metals, its plasma frequencies missed the measured ones by 13% in the median and were mostly too high, most of all in the magnets Fe and FeSn, at 1.7 and 2.6 times the measured."}, "notes": ["BoltzTraP2 interpolated the bands from 15260 irreducible k-points. The sums over the Fermi surface are at 300 K, without spin–orbit coupling. The plasma frequency is Drude's, unscreened. All electrons are taken to have one mean free path λ, which isn't calculated. Correlations that make electrons heavier are left out."], "structure": {"cell": {"a": 13.107, "b": 5.589, "c": 9.019, "beta": 133.87}, "sites": [["Sr", "4i", 0.2535, 0, 0.7938], ["Cu", "2a", 0, 0, 0], ["Au", "4i", 0.242, 0, 0.3836], ["Au", "8j", 0.0002, 0.2473, 0.7604], ["Sn", "2d", 0, 0.5, 0.5]], "relaxed_in": "r²SCAN", "starting_structure": "a calculated one from the Alexandria database"}, "values": {"plasma_frequency_eV": 3.98, "rms_fermi_velocity_1e5_m_per_s": 6.58, "resistivity_times_mean_free_path_1e-16_ohm_m2": 21.6, "lowest_plasma_frequency_eV": 2.79, "highest_plasma_frequency_eV": 4.94, "resistivity_times_mean_free_path_along_best_axis_1e-16_ohm_m2": 14.5, "resistivity_times_mean_free_path_along_worst_axis_1e-16_ohm_m2": 41.8}, "ground_state": {"method": "r²SCAN", "program": "dft", "energy_above_hull_meV_per_atom": 89, "magnetic_order": "none"}, "notes_on_the_results": {"notes": ["The plasma frequency is 4.94 eV at 17° from c, 3.90 along b and 2.79 at 17° from the normal to the bc plane, with a root mean square of 3.98. On their own k-mesh, these sums have 0.33 states per eV and atom at the Fermi level.", "The resistivity times λ is 14.5 × 10⁻¹⁶ Ω m² at 17° from c, 21.7 along b and 41.8 at 17° from the normal to the bc plane, with a harmonic mean of 21.6."]}, "run_times": {"this_property": ["r²SCAN single point with band energies, 32 runs (10 atoms, 180 k-points): from 12 s (bands at 94 k-points) to 51 s (bands at 891 k-points) on 16 vCPUs, summing to 14 min.", "BoltzTraP2, band interpolation and Boltzmann transport, 4 runs (10 atoms, 5 bands): from 4 s (94 irreducible k-points) to 15 s (1,877 irreducible k-points) on 4 vCPUs (Intel Xeon), summing to 29 s.", "BoltzTraP2, band interpolation and Boltzmann transport, 2 runs (10 atoms, 5 bands): 65 s (5,348 irreducible k-points) and 13 min (15,260 irreducible k-points) on 32 vCPUs (Intel Xeon).", "Together these used 11 vCPU-hours."]}}